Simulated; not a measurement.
{"series": "Y adatoms on faces of Co", "what_changes": "the face", "about": "These values are gathered from the members' own records, and the series may have further members that aren't given here. A pair of members is compared in the methods that have both. The methods disagree on it if two put it in opposite orders, each by more than any stated margin, and it's otherwise too close to tell if one is within that margin. Signs are counted likewise. A percentage is null where the mean size is within the margin. Agreement between methods doesn't show that they're right.", "quantities": [{"quantity": "barrier for hopping, in the easiest direction, in eV", "methods_and_checks": ["Plane-wave PAW in the DFT code. Sites and paths were searched on a learned potential that was corrected to each member's first method, and were converged in every semilocal one, while any hybrid's values are single points. A barrier for hopping is the highest saddle on the lowest route that was found from the adatom's lowest site to a copy of it, less that site's energy. On flat faces, mostly of metals, r²SCAN+rVV10's barriers have a median error of 26% against 87 measurements, which misses our mark of 20%."], "members": [{"member": "Co(0001)", "RPBE": 0.074, "r²SCAN+rVV10": 0.019}, {"member": "Co(10-10)", "RPBE": 0.038, "r²SCAN+rVV10": 0.054}, {"member": "fcc Co(100)", "RPBE": 0.171, "r²SCAN+rVV10": 0.067}, {"member": "fcc Co(111)", "RPBE": 0.046, "r²SCAN+rVV10": 0.026}], "agreement": {"margin": 0.02, "r²SCAN+rVV10 against RPBE": {"on_each_member's_sign": {"agree": 3, "disagree": 0, "too_close_to_tell": 1}, "on_each_pair's_order": {"agree": 2, "disagree": 1, "too_close_to_tell": 3}, "mean_difference": -0.0408, "mean_absolute_difference_as_percent_of_the_mean_size": 59.3, "mean_absolute_difference_in_changes_between_members_as_percent_of_their_mean_size": 92.5}}}, {"quantity": "adsorption energy, in eV", "methods_and_checks": ["Plane-wave PAW in the DFT code. Sites and paths were searched on a learned potential that was corrected to each member's first method, and were converged in every semilocal one, while any hybrid's values are single points. An adsorption energy is from the clean slab and the free atom, and is negative where the atom binds. Against 26 measured adsorption energies of metal atoms, nearly all on metals, r²SCAN+rVV10's median error is 26% (0.53 eV; always guessing the measured median gives 15%), and it binds too strongly in 21. That misses our mark of 10%."], "members": [{"member": "Co(0001)", "RPBE": -4.576, "r²SCAN+rVV10": -5.347}, {"member": "Co(10-10)", "RPBE": -4.916, "r²SCAN+rVV10": -5.617}, {"member": "fcc Co(100)", "RPBE": -4.584, "r²SCAN+rVV10": -4.79}, {"member": "fcc Co(111)", "RPBE": -4.682, "r²SCAN+rVV10": -5.677}], "agreement": {"margin": 0.02, "r²SCAN+rVV10 against RPBE": {"on_each_member's_sign": {"agree": 4, "disagree": 0}, "on_each_pair's_order": {"agree": 4, "disagree": 1, "too_close_to_tell": 1}, "mean_difference": -0.668, "mean_absolute_difference_as_percent_of_the_mean_size": 14.2, "mean_absolute_difference_in_changes_between_members_as_percent_of_their_mean_size": 218.0}}}]}